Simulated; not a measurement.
{"formula": "FeC4O4Br2", "space_group": "C2", "property": "Bader charges", "method": {"name": "r²SCAN+U+rVV10 (U = 2.5 eV on Fe), with Bader's analysis of the density", "program": "our DFT code", "known_error": "In our tests on over 100 crystals, our DFT code's and VASP's mean charges of an element differed by 0.01 e in the median, and by about 0.3 e at most, in perchlorates, where our DFT code's match a calculation with all the electrons."}, "notes": ["A Bader charge is not an oxidation state: in a salt it's usually smaller, and in an alloy it also counts how the atoms share the space.", "Our own script averages the atoms' charges, and gives any maximum of the density on a bond between two like atoms of a non-metal or metalloid to those atoms.", "The remaining notes are on the crystal's structure and ground state.", "In a compound of low-spin Fe, Co or Ni without moments, the gap in r²SCAN+U+rVV10 can be too wide as well as too narrow."], "structure": {"cell": {"a": 6.708, "b": 10.101, "c": 12.17, "beta": 103.57}, "sites": [["Fe", "2a", 0, 0, 0], ["Fe", "2b", 0, 0.1776, 0.5], ["C", "4c", 0.0816, 0.8819, 0.9071], ["C", "4c", 0.151, 0.0574, 0.5957], ["C", "4c", 0.1971, 0.1904, 0.416], ["C", "4c", 0.2618, 0.0161, 0.0913], ["O", "4c", 0.1347, 0.8133, 0.8464], ["O", "4c", 0.0779, 0.5295, 0.8547], ["O", "4c", 0.1778, 0.6985, 0.6315], ["O", "4c", 0.2462, 0.9847, 0.6566], ["Br", "4c", 0.1096, 0.1677, 0.879], ["Br", "4c", 0.207, 0.3475, 0.6209]], "relaxed_in": "r²SCAN+U+rVV10 (U = 2.5 eV on Fe)", "starting_structure": "a calculated one from the Materials Cloud three-dimensional crystals database, as copied in the data set Massive Atomic Diversity"}, "values": {"mean_charges_e": {"Fe": 1.02, "C": 1.13, "O": -1.15, "Br": -0.47}, "mean_basin_volumes_Å3": {"Fe": 8.5, "C": 9.2, "O": 19.3, "Br": 37.9}}, "ground_state": {"method": "r²SCAN+U+rVV10", "program": "our DFT code", "energy_above_hull_meV_per_atom": 410, "magnetic_order": "none"}, "run_times": {"this_property": ["Our DFT code, r²SCAN+U+rVV10 single point with Bader charges (22 atoms, 108 k-points): 44 s on 16 vCPUs (Intel Xeon)."]}}